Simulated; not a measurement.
{"formula": "AlN", "space_group": "P6_3mc", "property": "point defect", "of": {"defect": "Cr on Al's site"}, "method": {"name": "HSE06 supercell at one k-point, with the atoms relaxed from where r²SCAN left them after a search in PBEsol, and corrected for its size, with r²SCAN's changes of energy in a larger supercell of 156 atoms", "program": "VASP 6.6.1, with our DFT code for the band gap and the permittivities, and pydefect 0.10.1 for the correction", "known_error": "Twelve levels of V to Ni in five semiconductors, none an oxide or halide, lay 0.2 eV too near the valence band on average and up to 0.75; those tests had no larger supercell and no relaxation in the hybrid. This method failed a later check on 3d metals on a host atom's site, though it would have passed without the cases in Ge. It missed 10 of 29 measured levels, and we allowed at most a fifth. With each missed one put at a band edge, it was off by 22% of the gap on average, and a guess of mid-gap by 22%. That leaves out 16 more, which it hadn't settled or hadn't been run for. Of the 14 in hosts other than Ge it missed 1, and was off by 9%, against that guess's 22%."}, "notes": ["Charges from +3 to −3 were calculated, in a supercell of 64 atoms whose images lie 9.6 Å apart. There, at one mean-value k-point, away from Γ, VASP relaxed 36 defect structures with PBEsol, and then, with r²SCAN, the best at each charge that the defect held. A relaxation stops, often at its first step in the second functional, once it is predicted to gain under 4 meV more in the first or 8 meV in the second, and that gain is counted. One that runs out of steps may have up to 50 meV left. The size correction (after Kumagai and Oba) uses a static permittivity of 7.7 to 9.1 by axis.", "Only the nearest neighbours are listed, so longer bonds may be left out.", "The remaining notes are on the crystal's structure and ground state.", "The gap in r²SCAN is typically 20 to 30% too narrow, by our tests."], "caution": "Some of these results are doubtful; see the notes after them.", "structure": {"cell": {"a": 3.107, "c": 4.979}, "sites": [["Al", "2b", "1/3", "2/3", 0], ["N", "2b", "1/3", "2/3", 0.3816]], "relaxed_in": "r²SCAN", "starting_structure": "a measured one from the Crystallography Open Database"}, "values": {"host_band_gap_eV": 5.6, "stable_charges": [2, 1, 0, -1, -2], "transition_levels": [{"charges": "+2/+1", "above_valence_band_eV": 0.15, "below_conduction_band_eV": 5.44}, {"charges": "+1/0", "above_valence_band_eV": 2.5, "below_conduction_band_eV": 3.1}, {"charges": "0/-1", "above_valence_band_eV": 3.59, "below_conduction_band_eV": 2.01}, {"charges": "-1/-2", "above_valence_band_eV": 5.11, "below_conduction_band_eV": 0.49}], "capture_of_a_carrier": {"charge_before": 1, "captures": "electron", "zero_phonon_line_eV": 3.1, "relaxation_energy_eV": 0.91, "mean_phonon_energy_meV": 94, "huang_rhys_factor": 9.7, "classical_barrier_to_nonradiative_capture_eV": 1.3, "emission_peak_if_radiative_eV": 2.18, "emission_width_at_300_K_eV": 0.71}}, "ground_state": {"method": "r²SCAN", "program": "our DFT code", "energy_above_hull_meV_per_atom": 0, "magnetic_order": "none"}, "notes_on_the_results": {"notes": ["VASP then relaxed the perfect cell and seven of the defect's structures in HSE06, on the same lattice. The perfect cell's atoms hardly moved. The valence-band top is the perfect cell's highest level, moved by r²SCAN's step from its k-point to the true top, and the gap of 5.6 eV is HSE06's by our DFT code.", "With r²SCAN, VASP also relaxed the states that are stable or nearly so in a larger supercell, of 156 atoms whose images lie 12.3 Å apart, and corrected them likewise. That changed their energies by −0.13 eV at +3, −0.04 eV at +2, 0.00 eV at +1, +0.02 eV at 0, −0.01 eV at −1 and −0.04 eV at −2. HSE06 wasn't run in that cell, and its energies at those charges are given the same changes.", "As the Fermi level rises through the gap, the defect's charge goes from +2 to +1, then 0, then −1, then −2. (+2/+1) lies 0.15 eV above the valence-band top and 5.44 eV below the conduction-band bottom. (+1/0) lies 2.50 eV above the valence-band top and 3.10 eV below the conduction-band bottom. (0/−1) lies 3.59 eV above the valence-band top and 2.01 eV below the conduction-band bottom. (−1/−2) lies 5.11 eV above the valence-band top and 0.49 eV below the conduction-band bottom.", "Counting from the valence-band top, the study from r²SCAN's energies, in the same gap, has (+3/+2) at 0.17 eV; (+2/+1) at 0.64 eV; (+1/0) at 2.90 eV; (0/−1) at 3.94 eV; (−1/−2) at 5.14 eV.", "At a charge of +2, with one unpaired electron and 86% of the atoms' spin on one Cr, it has 4 N at 1.80 Å, where Al had 4 N at 1.89 Å. At a charge of +1, with two unpaired electrons and 92% of the atoms' spin on one Cr, it has 4 N at 1.86 Å, where Al had 4 N at 1.89 Å. At a charge of 0, with three unpaired electrons and 96% of the atoms' spin on one Cr, it has 4 N at 1.95 to 1.98 Å, where Al had 4 N at 1.89 Å. At a charge of −1, with four unpaired electrons and 97% of the atoms' spin on one Cr, it has 4 N at 2.02 to 2.08 Å, where Al had 4 N at 1.89 Å. At a charge of −2, with five unpaired electrons and 96% of the atoms' spin on one Cr, it has 4 N at 2.11 to 2.15 Å, where Al had 4 N at 1.89 Å.", "The defect's own relaxation in HSE06 gained 0.05 eV at +3, 0.01 eV at +2, 0.01 eV at +1, 0.01 eV at 0, 0.00 eV at −1, 0.01 eV at −2 and 0.01 eV at −3.", "At a charge of +1 the defect can capture an electron from the conduction-band bottom, which frees 3.10 eV. The atoms then move, by 1.0 amu^½ Å in mass-weighted distance, and give 0.91 eV to phonons, so the emission peaks at 2.18 eV. Of that relaxation, 0.26 eV is the correction for the cell's size, mostly for the ions' polarisation beyond it. The motion and its forces are only those within the cell. By the forces that set off that motion, the phonons' mean energy is 94 meV, and so the Huang–Rhys factor is 9.7. That makes the band 0.69 eV wide at half its height in the cold, and 0.71 eV at 300 K. The two states' parabolas cross 1.3 eV up, which is the classical barrier to capture without light. Any error in HSE06's gap passes into these energies. Stiff modes rule the phonons' mean energy, so the Huang–Rhys factor is a lower bound. This isn't the light of a transition within Cr's own d or f shells, which wasn't calculated. In our one test, HSE06 put the emission of C in GaN 0.6 eV too low.", "At a charge of +1 at least one starting structure didn't settle, or rearranged the whole cell, and is left out. Where Cr has a partly filled d or f shell, its levels are less sure, since its starting structures and spins are r²SCAN's, and a hybrid too can misplace such a shell. That near the valence-band top, and at so high a charge, (+2/+1) may not lie in the gap at all, given the error of the correction for the cell's size.", "HSE06 often makes so wide a gap too narrow, by a few tenths of an eV or, in the widest, by over 2 eV, so levels may lie further from one edge or both than is given, and one just inside the true gap may be missed.", "The remaining notes are on the crystal's structure and ground state.", "Only estimates put some other structures of this formula higher, so one may still be lower. They rest partly on a stored DFT result in our DFT code's r²SCAN, and partly on structures that a learned potential relaxed, and DFT didn't."]}, "run_times": {"this_property": ["Our DFT code, r²SCAN single point (4 atoms, 320 k-points): 4 s on 4 vCPUs (AMD EPYC).", "Our DFT code, HSE06 single point (4 atoms, 144 k-points): 3 s on 16 vCPUs (AMD EPYC).", "Our DFT code, r²SCAN single point with band energies (4 atoms, 600 k-points, bands at 4 k-points): 4 s on 4 vCPUs (AMD EPYC).", "Our DFT code, r²SCAN DFPT Γ-point phonons, permittivity and Born charges with their ground state (4 atoms, 320 k-points, 320-point k-mesh for the density and further k-points of its own for the field's response): 8 s on 4 vCPUs (Intel Xeon).", "pydefect, finite-size charge corrections, 49 runs: 2 to 3 s each on 4 vCPUs, summing to 1.7 min.", "Its runs, timed or not, include those on the perfect crystal, and the semilocal search for the defect's structures."]}}